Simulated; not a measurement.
{"formula": "K2MnO4", "space_group": "Pnma", "property": "lattice thermal conductivity", "of": {"temperature_K": 300}, "method": {"name": "the phonons' Boltzmann equation with three-phonon, four-phonon and isotope scattering but none by spins, and wave-like tunnelling between branches, on forces from r²SCAN+U", "program": "The DFT code, phono3py 4.13 and FourPhonon 1.3, with our own scripts for the force constants", "known_error": "Our test against measurement left out runs that failed such a check."}, "notes": ["The crystal is taken as perfectly ordered, and any mixing of its elements on one kind of site, as in a solid solution, would usually lower the conductivity, and greatly if their masses differ widely.", "The forces are those of the ferromagnetic state that was calculated, at 0 K. Heat that the spins carry is left out, and so is their scattering of phonons. That scattering would lower the lattice's part, above all where the spins are disordered. In our test at 300 K, MnF₂, MnO and MnTe, and NiO and Fe₂O₃ with a U, came out at 0.7 to 1.4 times their measured conductivities, but Cr₂O₃ at 3.4 times.", "An element's sites are numbered in the order in which the structure lists them.", "Wavevectors q are in the reciprocal axes of the conventional cell.", "The remaining notes are on the crystal's structure and ground state.", "In our tests on oxides, the gap in r²SCAN with a U missed measured ones by 0.5 eV on average, and was about as often too wide as too narrow.", "r²SCAN+U can choose the wrong magnetic order, or give one to a crystal that really has none."], "caution": "Some of these results are doubtful; see the notes after them.", "structure": {"cell": {"a": 7.628, "b": 5.812, "c": 10.321}, "sites": [["K", "4c", 0.0145, 0.25, 0.1965], ["K", "4c", 0.3377, 0.25, 0.9133], ["Mn", "4c", 0.2708, 0.25, 0.5785], ["O", "4c", 0.2038, 0.25, 0.427], ["O", "4c", 0.4848, 0.25, 0.5818], ["O", "8d", 0.1919, 0.0218, 0.6513]], "relaxed_in": "r²SCAN+U (U = 1.7 eV on Mn)", "starting_structure": "a calculated one from the Materials Project"}, "values": {"conductivity_W_per_m_K": null}, "ground_state": {"method": "r²SCAN+U", "program": "dft", "energy_above_hull_meV_per_atom": 0, "magnetic_order": "ferromagnetic", "kind_of_order_is_decided_in_this_method": false}, "notes_on_the_results": {"notes": ["Those differ slightly, which adds to the error of any difference between the runs, and can by itself fail a check.", "The conductivity isn't settled, since the fitted force constants miss the harmonic forces by 5.8%, where the limit is 5%. That is a failure of the fit, which in a magnet or a metal can come of the electrons changing their state as the atoms move.", "Its phonons' widths are on average 42.6% of their frequencies, counting none as over 100%, where we trust this perturbation theory only up to 8%. Without four-phonon scattering, whose calculated rates are unsure once they are so high, the mean width would be 13.0%. The solution itself came to 0.58 W/(m K), as a mean over directions. That and the figures below may be far off, and count as no values. In our tests, crystals that were too anharmonic mostly came out at 0.4 to 0.9 times their measured conductivities, but CuI at 4 times. The force constants were fitted to the forces in 48 randomly displaced supercells, without the long-range forces of Born charges, for which the crystal's gap in r²SCAN+U is too narrow.", "By direction, the solution came to 0.56 W/(m K) along a, 0.61 along b and 0.57 along c.", "The heat capacity is 2.03 MJ/(m³ K). In displacements as large as classical thermal motion's, the cubic forces are 20% of the harmonic ones. The strongest bonds set that figure, which says little of a loosely held atom. Over all the modes, most of which carry little heat, the phonons' widths are on average 42.6% of their frequencies, and would be 13.0% without four-phonon scattering. Four-phonon collisions make 60% of the scattering of those that carry the heat.", "Half of the heat is carried by phonons below 57 cm⁻¹, and nine tenths below 351, in a spectrum that reaches 925 and whose widest gap runs from 399 to 828. Half is carried by free paths of over 0.23 nm, in modes that hold 3.9% of the heat capacity. Half is carried by phonons that are faster than 1.5 km/s, and half by those that live longer than 0.20 ps. These medians follow whichever modes still carry the heat, so more scattering can raise them.", "By frequency, in steps of 50 cm⁻¹ from zero, the shares of the heat are 45, 22, 15, 4, 0, 1, 3 and 7%, with 3% above 400. By branch, counted from the lowest at each wavevector, the first 6 carry 13, 19, 11, 4, 4 and 1%, and the other 78 together 48%.", "These are the 8 modes with the largest shares of the heat on this mesh of 175 wavevectors, each with its number of equivalent wavevectors, its frequency, speed and lifetime, and their joint share: branch 2 at q = (1/5, 0, 0), ×2, 18 cm⁻¹, 2.3 km/s, 2.0 ps, 4.8%; branch 1 at q = (0, 1/7, 1/5), ×4, 6 cm⁻¹, 4.9 km/s, 0.29 ps, 4.7%; branch 2 at q = (0, 1/7, 1/5), ×4, 26 cm⁻¹, 2.5 km/s, 0.98 ps, 3.9%; branch 3 at q = (0, 1/7, 0), ×2, 24 cm⁻¹, 2.7 km/s, 0.95 ps, 2.8%; branch 2 at q = (1/5, 0, 1/5), ×4, 25 cm⁻¹, 2.7 km/s, 0.52 ps, 2.6%; branch 2 at q = (0, 0, 1/5), ×2, 11 cm⁻¹, 2.0 km/s, 2.2 ps, 2.5%; branch 2 at q = (1/5, 1/7, 0), ×4, 25 cm⁻¹, 2.5 km/s, 0.41 ps, 1.9%; branch 1 at q = (1/5, 1/7, 1/5), ×8, 22 cm⁻¹, 3.0 km/s, 0.15 ps, 1.7%. The modes nearest Γ also stand for the longer waves that the mesh misses, so their shares, and those of the lowest frequencies, depend on the mesh. The four-phonon rates are sampled at random, so the lifetime and share of a mode that is scattered mostly that way can be far off.", "It would be 27% higher without four-phonon scattering, the same with one isotope of each element, and the same by relaxation times, which treat every collision as resisting the flow. Tunnelling between modes gives 91% of it, or 0.53 W/(m K), which is left out of the shares of the heat above. In grains of 100 nm, whose walls scatter every phonon, it is 0.58 W/(m K), or 100% as much. That includes 0.53 W/(m K) of tunnelling, which was calculated again with the walls' scattering added to the modes' widths. Of the heat in those grains, tunnelling aside, half is carried below 58 cm⁻¹ and nine tenths below 354, and the lowest three branches carry 42%. With tunnelling, the conductivity within such a grain is 0.56 W/(m K) along a, 0.61 along b and 0.57 along c. Tunnelling isn't calculated again for the mean values without four-phonon scattering and with one isotope of each element, but is held at 0.53 W/(m K).", "By the fitted force constants, the lowest optical mode at Γ is 33 cm⁻¹, moving the atoms mostly along b, with 61% of its kinetic energy on O (41% on O2 and 20% on O3), 22% on K (14% on K2) and 17% on Mn; and the lowest mode of the waves that double the cell, at q = (0, 0, 1/2), is 14 cm⁻¹, moving the atoms mostly along b, with 48% of its kinetic energy on O (23% on O3 and 22% on O2), 28% on K (14% on K2 and 13% on K1) and 24% on Mn. Under 40 cm⁻¹ the fit can be off by tens of cm⁻¹, and can hide a weak instability. A mode can be low because its atoms are heavy, so these shares needn't show which atom is held most loosely.", "At 300 K its phonons are strongly damped. Heat then also shifts their frequencies, which is left out, and can change the value by a third or more. The widths and the four-phonon share may be too high, and the conductivity too low, since the crystal has stiff bonds, with phonons up to 925 cm⁻¹, and where such bonds swing, as in a molecular ion, this method can overstate four-phonon scattering.", "A separate calculation of its harmonic spectrum, by frozen waves, found no imaginary mode at its own wavevectors.", "The remaining notes are on the crystal's structure and ground state.", "The magnetic order is undecided, since the lowest states are too close to rank with confidence.", "The gap depends on the order: in r²SCAN+U and on the same k-points, another state, with opposed spins and no net moment, has a gap that is 0.20 eV wider."]}, "run_times": {"this_property": ["Drawing of randomly displaced supercells: 2 s on 4 vCPUs (AMD EPYC).", "r²SCAN+U single point, 43 runs (spin-polarised): from 5.4 min (84 atoms, 18 k-points) to 34 min (140 atoms, 15 k-points) on 16 vCPUs (AMD EPYC), summing to 12 h.", "r²SCAN+U single point, 3 runs (140 atoms, spin-polarised): from 21 min (18 k-points) to 78 min (40 k-points) on 32 vCPUs, summing to 2.3 h.", "r²SCAN+U single point, with its SCF unconverged, 5 runs (spin-polarised): from 18 min (84 atoms, 12 k-points) to 2.8 h (140 atoms, 12 k-points) on 16 vCPUs (AMD EPYC), summing to 5.4 h.", "r²SCAN+U single point, with its SCF unconverged, 3 runs (140 atoms, spin-polarised): from 26 min (2×2×2 k-mesh) to 48 min (12 k-points) on 32 vCPUs (AMD EPYC), summing to 2.0 h.", "r²SCAN+U single point, 8 runs (spin-polarised): from 27 min (84 atoms, 12 k-points) to 3.0 h (140 atoms, 12 k-points) on 32 vCPUs, summing to 15 h.", "phono3py and FourPhonon, phonon Boltzmann transport with three-phonon scattering and randomly sampled four-phonon processes, after a fit of force constants to given forces (28 atoms, 175 three-phonon q-points): 5.3 min on 16 vCPUs (AMD EPYC).", "Together these used 889 vCPU-hours."]}}